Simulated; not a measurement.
{"formula": "Na2Rh3O6", "space_group": "C2/m", "property": "Bader charges", "method": {"name": "r²SCAN, with Bader's analysis of the density", "program": "our DFT code", "known_error": "In our tests on over 100 crystals, our DFT code's and VASP's mean charges of an element differed by 0.01 e in the median, and by about 0.3 e at most, in perchlorates, where our DFT code's match a calculation with all the electrons."}, "notes": ["A Bader charge is not an oxidation state: in a salt it's usually smaller, and in an alloy it also counts how the atoms share the space.", "Our own script averages the atoms' charges, and gives any maximum of the density on a bond between two like atoms of a non-metal or metalloid to those atoms.", "Electrons between the atoms, as in an electride, count as an atom's unless the density has a maximum there.", "The remaining notes are on the crystal's structure and ground state.", "Without a U, r²SCAN can turn an insulating oxide or halide with moments into a metal.", "r²SCAN can give a metal moments that are too large, or that the real one lacks, and can choose the wrong order."], "caution": "The crystal's structure or ground state is in some doubt; see the notes after the results.", "values": {"mean_charges_e": {"Na": 0.89, "Rh": 1.41, "O": -1.0}, "mean_basin_volumes_Å3": {"Na": 8.0, "Rh": 12.0, "O": 12.7}}, "structure": {"cell": {"a": 5.328, "b": 9.208, "c": 5.536, "beta": 108.65}, "sites": [["Na", "4g", 0, 0.1668, 0], ["Rh", "2c", 0, 0, 0.5], ["Rh", "4h", 0, 0.3349, 0.5], ["O", "4i", 0.265, 0, 0.3059], ["O", "8j", 0.2281, 0.1684, 0.6894]], "relaxed_in": "r²SCAN", "starting_structure": "a calculated one from the Alexandria database"}, "ground_state": {"method": "r²SCAN", "program": "our DFT code", "energy_above_hull_meV_per_atom": 22, "magnetic_order": "ferromagnetic", "kind_of_order_is_decided_in_this_method": false}, "notes_on_the_results": {"notes": ["The remaining notes are on the crystal's structure and ground state.", "The magnetic order is undecided, since the lowest states are too close to rank with confidence."]}, "run_times": {"this_property": ["Our DFT code, r²SCAN single point with Bader charges (11 atoms, 800 k-points, spin-polarised): 58 s on 16 vCPUs (Intel Xeon)."]}}